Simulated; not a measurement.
{"stack_from_the_bottom_up": "Cu(111) | NiAl(110)", "subject": "The electrical resistance and the adhesion of a clean, sharp join of two conductors, as at the floor of a via in a chip's wiring.", "series": ["Sharp joins of Cu and NiAl (what changes is their faces or their orientation, and with those the strains of the match)", "Sharp joins with Cu(111) (what changes is the other conductor, and with it the match of the lattices)", "Sharp joins with NiAl(110) (what changes is the other conductor, and with it the match of the lattices)"], "method": {"structure": "Plane-wave PAW r²SCAN in our DFT code, at 0 K, with a smooth cutoff centred on 480 eV and no spin–orbit coupling. The slab has 190 atoms and 108 Å², with vacuum beyond it and a dipole correction. Its crystals share one plane lattice, at which each bulk was relaxed along the normal. Each lead's outer planes keep that bulk's spacing, and the upper ones move as one block. The rest was relaxed with 8 k-points in the plane and 0.2 eV of Gaussian smearing, without spin.", "search": "The learned potentials PET-MAD-XS and PET-MAD proposed forms, in 360 relaxations and short anneals. Those varied each crystal's translation and twin, and the number of each lead's atoms at its face (by whole formula units), which come from or go to its bulk. 2 of 2 independent searches ended within 0.01 J/m² of PET-MAD's lowest. r²SCAN relaxed 7 forms, and the lowest that kept both leads' crystals whole is given. The faces, their terminations and orientation, and the repeat were chosen, and not searched. The interfaces were kept sharp, so mixing and reaction weren't tried.", "resistance": "Landauer transmission at zero bias between two semi-infinite perfect crystals, from plane-wave PAW DFT in our DFT code, in r²SCAN, PBEsol and LAK (the meta-GGA of Lebeda, Aschebrock and Kümmel), all on one structure. The junction's potential comes from a slab of 380 atoms, with about 15 Å or more of each crystal, k-points that span 38 Å or more, a Gaussian smearing of 0.1 eV and no search for lower electronic states. Each crystal's potential comes from a bulk run of its own. The plane waves fade out smoothly around 480 eV in r²SCAN, 360 eV in PBEsol and 570 eV in LAK. The conductance per area, G, is averaged over the electrons' energies at 300 K, with the atoms at rest, and is summed over 50 inequivalent k-points in r²SCAN, on a fixed mesh of 12×8. With G₁ and G₂ the perfect crystals' ballistic conductances, the specific resistance is 1/G − (1/G₁ + 1/G₂)/2, a formula that takes the arriving electrons' directions to be randomised. 1 fΩ m² is 10⁻¹⁵ Ω m².", "adhesion": "The work of adhesion parts two materials. A bare lead is left with a perfect, pure face, for which any atoms come from or go to its bulk. Each half keeps the stack's plane lattice, and was shaken and relaxed by r²SCAN, with no search for reconstructions. The energies are single points with 16 k-points and 0.15 eV of smearing, extrapolated to none, each with a search for lower electronic states, which tries other magnetic orders in r²SCAN only. PBEsol and RPBE use r²SCAN's structures, scaled evenly to their own mean volume of the two leads."}, "checks_and_errors": {"resistance": "This method missed its lab check. On sharp joins of 27 pairs of elemental metals, the main method differed from the resistances measured in cold, mostly sputtered multilayers by a factor of 1.8 on average, with 16 too high, and several off by over threefold. A magnet counted by a quarter of the sum of its two spins' resistances. Without the 4 pairs that mix most in those samples the mean factor was 1.6. Where two pairs' measurements differ by over 75%, it ordered them rightly 83% of the time. Through a layer of h-BN it was many orders of magnitude under the one measurement, whose transferred sheet may not have been in clean contact. We found no usable measurement for a conducting liner, a residue or a compound's join. As a second code, SIESTA with TBtrans repeated 88 of our smaller junctions in PBEsol, on the same structures and by the same formula. Of those, 53 had a liner or residue, and 81 were drawn at random. It gave no result on 2 more. It hadn't finished 2 more. Our DFT code's whole resistance differed from SIESTA's by a median 1.9%, and by at most 17%.", "adhesion": "Works of adhesion missed our lab check, on 12 similar pairs, nearly all with Cu. Clean cells at 0 K differed from the measurements, most of which were made hot, by 99% of their size on average (10 too high).", "our_tests_of_these_stacks": "In 12 stacks, longer leads with refined k-points moved the resistance by under 4%, but by 9% through graphene. In eight, denser k-points moved the work by under 1%. Relaxing 4 Å more of each lead moved the work by up to 3%, and the resistance by up to 4% in six joins and by 5, 9 and 21% through three crystalline films. In 12 joins drawn at random, a search of twice the effort from another seed found a form over 0.01 J/m² lower once, by 0.02 J/m². Another orientation can change both values far more. ", "limits": "A real join is often rough, mixed or contaminated. A small repeat has no widely spaced misfit dislocations, and fixes the crystals' orientation and strain."}, "layers_in_r²SCAN": {"lower Cu": {"crystal": "fcc", "surface_cells": 20, "principal_strains_in_the_plane_percent": [-1.0, -1.9], "strain_along_the_normal_percent": 1.0}, "upper NiAl": {"crystal": "CsCl type", "surface_cells": 9, "principal_strains_in_the_plane_percent": [2.0, 1.0], "strain_along_the_normal_percent": -1.1, "least_angle_between_its_closest_rows_and_those_of_the_crystal_below_deg": 14}, "atoms_added_to_the_lower_and_the_upper_lead's_perfect_face": [0, 0]}, "resistance": {"by_method": {"r²SCAN": {"specific_resistance_fOhm_m2": 0.364, "conductance_per_fOhm_m2": 0.7671, "perfect_crystal's_ballistic_conductance_per_fOhm_m2": {"lower Cu": 1.12, "upper NiAl": 1.02}, "percent_of_channels_reflected": {"lower Cu": 31.4, "upper NiAl": 24.5}, "percent_that_must_reflect_for_want_of_a_channel_at_the_same_wavevector_of_this_cell": {"lower Cu": 10.0, "upper NiAl": 1.0}, "change_in_the_resistance_on_every_other_k_point_percent": -0.9}, "PBEsol": {"specific_resistance_fOhm_m2": 0.358, "conductance_per_fOhm_m2": 0.772, "perfect_crystal's_ballistic_conductance_per_fOhm_m2": {"lower Cu": 1.12, "upper NiAl": 1.02}, "percent_of_channels_reflected": {"lower Cu": 30.9, "upper NiAl": 24.3}, "percent_that_must_reflect_for_want_of_a_channel_at_the_same_wavevector_of_this_cell": {"lower Cu": 10.0, "upper NiAl": 1.0}, "change_in_the_resistance_on_every_other_k_point_percent": -0.3}, "LAK": {"specific_resistance_fOhm_m2": 0.374, "conductance_per_fOhm_m2": 0.7601, "perfect_crystal's_ballistic_conductance_per_fOhm_m2": {"lower Cu": 1.12, "upper NiAl": 1.01}, "percent_of_channels_reflected": {"lower Cu": 31.9, "upper NiAl": 24.8}, "percent_that_must_reflect_for_want_of_a_channel_at_the_same_wavevector_of_this_cell": {"lower Cu": 10.0, "upper NiAl": 1.0}, "change_in_the_resistance_on_every_other_k_point_percent": -0.6}}, "range_across_methods_as_percent_of_their_mean": 4.3, "what_it_adds_to_a_via_of_10_by_10_nm_in_r²SCAN_ohm": 3.64, "specific_resistance_if_the_join_scattered_every_electron_at_random_from_r²SCAN's_leads_fOhm_m2": 0.94}, "adhesion": {"lower Cu | upper NiAl": {"work_of_adhesion_J_m2": {"r²SCAN": 2.78, "PBEsol": 2.93, "RPBE": 2.12}, "work_functions_of_the_parted_faces_in_r²SCAN_eV": {"lower half": 4.93, "upper half": 4.85}}}, "bonds_and_charges_in_r²SCAN": {"lower Cu | upper NiAl": {"spacing_of_the_two_first_layers_A": 2.18, "their_ranges_of_heights_A": [0.28, 0.12], "pairs_of_the_two_materials": {"Cu-Al": {"shortest_A": 2.37, "within_3.04_A": {"per_nm2": 25.1, "mean_A": 2.64}}, "Cu-Ni": {"shortest_A": 2.36, "within_3.14_A": {"per_nm2": 25.1, "mean_A": 2.68}}}, "atoms_at_the_interface": {"lower Cu": {"Cu": {"atoms": 20, "mean_bader_charge_e": -0.18}}, "upper NiAl": {"Ni": {"atoms": 9, "mean_bader_charge_e": -1.47}, "Al": {"atoms": 9, "mean_bader_charge_e": 1.79}}}}, "the leads' deeper relaxed planes": {"lower Cu": {"Cu": {"atoms": 40, "mean_bader_charge_e": 0.0}}, "upper NiAl": {"Ni": {"atoms": 18, "mean_bader_charge_e": -1.86}, "Al": {"atoms": 18, "mean_bader_charge_e": 1.89}}}, "net_bader_charge_e_per_nm2": {"lower Cu": -3.3, "upper NiAl": 3.3}}, "structure": {"about": "The relaxed slab. Its first 40 atoms and its next 36 are perfect crystal, which the lower and the upper lead continue.", "cell_A": [[8.6749, 0.0, 0.0], [0.0, 12.3959, 0.0], [0.0, 0.0, 32.0]], "atoms_A": [["Cu", 2.94, 4.958, 8.586], ["Cu", 5.109, 6.198, 8.586], ["Cu", 7.277, 7.438, 8.586], ["Cu", 0.771, 8.677, 8.586], ["Cu", 2.94, 9.917, 8.586], ["Cu", 5.109, 11.156, 8.586], ["Cu", 7.277, 0.0, 8.586], ["Cu", 0.771, 1.24, 8.586], ["Cu", 2.94, 2.479, 8.586], ["Cu", 5.109, 3.719, 8.586], ["Cu", 7.277, 4.958, 8.586], ["Cu", 0.771, 6.198, 8.586], ["Cu", 2.94, 7.438, 8.586], ["Cu", 5.109, 8.677, 8.586], ["Cu", 7.277, 9.917, 8.586], ["Cu", 0.771, 11.156, 8.586], ["Cu", 2.94, 0.0, 8.586], ["Cu", 5.109, 1.24, 8.586], ["Cu", 7.277, 2.479, 8.586], ["Cu", 0.771, 3.719, 8.586], ["Cu", 3.675, 6.198, 6.5], ["Cu", 5.844, 7.438, 6.5], ["Cu", 8.012, 8.677, 6.5], ["Cu", 1.506, 9.917, 6.5], ["Cu", 3.675, 11.156, 6.5], ["Cu", 5.844, 0.0, 6.5], ["Cu", 8.012, 1.24, 6.5], ["Cu", 1.506, 2.479, 6.5], ["Cu", 3.675, 3.719, 6.5], ["Cu", 5.844, 4.958, 6.5], ["Cu", 8.012, 6.198, 6.5], ["Cu", 1.506, 7.438, 6.5], ["Cu", 3.675, 8.677, 6.5], ["Cu", 5.844, 9.917, 6.5], ["Cu", 8.012, 11.156, 6.5], ["Cu", 1.506, 0.0, 6.5], ["Cu", 3.675, 1.24, 6.5], ["Cu", 5.844, 2.479, 6.5], ["Cu", 8.012, 3.719, 6.5], ["Cu", 1.506, 4.958, 6.5], ["Ni", 3.589, 5.732, 23.009], ["Ni", 8.408, 7.11, 23.009], ["Ni", 4.552, 8.487, 23.009], ["Ni", 0.697, 9.864, 23.009], ["Ni", 5.516, 11.242, 23.009], ["Ni", 1.661, 0.223, 23.009], ["Ni", 6.48, 1.6, 23.009], ["Ni", 2.625, 2.978, 23.009], ["Ni", 7.444, 4.355, 23.009], ["Al", 2.143, 7.798, 23.009], ["Al", 6.962, 9.176, 23.009], ["Al", 3.107, 10.553, 23.009], ["Al", 7.926, 11.93, 23.009], ["Al", 4.071, 0.912, 23.009], ["Al", 0.215, 2.289, 23.009], ["Al", 5.034, 3.666, 23.009], ["Al", 1.179, 5.044, 23.009], ["Al", 5.998, 6.421, 23.009], ["Ni", 1.661, 6.421, 25.013], ["Ni", 6.48, 7.798, 25.013], ["Ni", 2.625, 9.176, 25.013], ["Ni", 7.444, 10.553, 25.013], ["Ni", 3.589, 11.93, 25.013], ["Ni", 8.408, 0.912, 25.013], ["Ni", 4.552, 2.289, 25.013], ["Ni", 0.697, 3.666, 25.013], ["Ni", 5.516, 5.044, 25.013], ["Al", 0.215, 8.487, 25.013], ["Al", 5.034, 9.864, 25.013], ["Al", 1.179, 11.242, 25.013], ["Al", 5.998, 0.223, 25.013], ["Al", 2.143, 1.6, 25.013], ["Al", 6.962, 2.978, 25.013], ["Al", 3.107, 4.355, 25.013], ["Al", 7.926, 5.732, 25.013], ["Al", 4.071, 7.11, 25.013], ["Cu", 0.75, 1.271, 14.835], ["Cu", 2.917, 2.589, 14.897], ["Cu", 5.064, 3.711, 14.987], ["Cu", 7.208, 4.842, 14.873], ["Cu", 0.707, 6.201, 14.827], ["Cu", 2.858, 7.521, 14.888], ["Cu", 5.052, 8.638, 14.896], ["Cu", 7.219, 9.789, 14.857], ["Cu", 0.679, 11.154, 14.708], ["Cu", 2.855, 0.096, 14.854], ["Cu", 5.055, 1.235, 14.86], ["Cu", 7.269, 2.371, 14.754], ["Cu", 0.742, 3.75, 14.748], ["Cu", 2.883, 5.087, 14.775], ["Cu", 5.103, 6.205, 14.866], ["Cu", 7.292, 7.362, 14.861], ["Cu", 0.807, 8.726, 14.735], ["Cu", 2.93, 10.062, 14.9], ["Cu", 5.092, 11.186, 14.91], ["Cu", 7.28, 12.318, 14.879], ["Cu", 1.489, 2.484, 12.742], ["Cu", 3.651, 3.747, 12.778], ["Cu", 5.802, 4.959, 12.783], ["Cu", 7.974, 6.179, 12.756], ["Cu", 1.484, 7.43, 12.723], ["Cu", 3.64, 8.709, 12.798], ["Cu", 5.797, 9.926, 12.784], ["Cu", 7.954, 11.13, 12.712], ["Cu", 1.482, 0.015, 12.725], ["Cu", 3.64, 1.271, 12.762], ["Cu", 5.798, 2.492, 12.767], ["Cu", 7.971, 3.708, 12.719], ["Cu", 1.476, 4.969, 12.7], ["Cu", 3.658, 6.242, 12.75], ["Cu", 5.816, 7.451, 12.771], ["Cu", 7.984, 8.66, 12.736], ["Cu", 1.496, 9.932, 12.7], ["Cu", 3.652, 11.193, 12.776], ["Cu", 5.815, 0.013, 12.78], ["Cu", 7.991, 1.207, 12.721], ["Cu", 2.213, 3.721, 10.657], ["Cu", 4.376, 4.97, 10.673], ["Cu", 6.54, 6.203, 10.679], ["Cu", 0.036, 7.433, 10.655], ["Cu", 2.215, 8.678, 10.659], ["Cu", 4.373, 9.928, 10.682], ["Cu", 6.532, 11.164, 10.663], ["Cu", 0.04, -0.008, 10.651], ["Cu", 2.211, 1.247, 10.654], ["Cu", 4.375, 2.493, 10.672], ["Cu", 6.538, 3.724, 10.666], ["Cu", 0.034, 4.961, 10.65], ["Cu", 2.215, 6.202, 10.648], ["Cu", 4.379, 7.455, 10.671], ["Cu", 6.541, 8.688, 10.673], ["Cu", 0.04, 9.911, 10.647], ["Cu", 2.216, 11.165, 10.653], ["Cu", 4.378, 0.014, 10.676], ["Cu", 6.54, 1.246, 10.666], ["Cu", 0.041, 2.477, 10.659], ["Ni", 0.688, 3.654, 17.105], ["Ni", 5.569, 5.093, 17.06], ["Ni", 1.729, 6.386, 17.027], ["Ni", 6.41, 7.835, 17.061], ["Ni", 2.552, 9.073, 17.05], ["Ni", 7.499, 10.651, 17.063], ["Ni", 3.652, 11.904, 17.061], ["Ni", 8.36, 0.941, 17.027], ["Ni", 4.503, 2.255, 17.054], ["Al", 7.965, 5.784, 16.994], ["Al", 4.082, 7.098, 16.99], ["Al", 0.133, 8.473, 17.001], ["Al", 5.026, 9.873, 17.02], ["Al", 1.252, 11.242, 17.008], ["Al", 5.993, 0.24, 16.988], ["Al", 2.116, 1.555, 16.997], ["Al", 6.916, 3.045, 17.009], ["Al", 3.143, 4.289, 17.01], ["Ni", 7.453, 4.376, 19.003], ["Ni", 3.603, 5.722, 18.99], ["Ni", 8.395, 7.119, 19.005], ["Ni", 4.548, 8.48, 19.004], ["Ni", 0.694, 9.861, 18.987], ["Ni", 5.516, 11.253, 19.005], ["Ni", 1.674, 0.212, 19.003], ["Ni", 6.463, 1.613, 18.989], ["Ni", 2.616, 2.959, 19.006], ["Al", 6.003, 6.433, 19.013], ["Al", 2.131, 7.773, 19.01], ["Al", 6.958, 9.202, 18.992], ["Al", 3.106, 10.527, 18.989], ["Al", 7.936, 11.957, 19.011], ["Al", 4.067, 0.905, 19.011], ["Al", 0.2, 2.276, 19.006], ["Al", 5.034, 3.669, 18.994], ["Al", 1.191, 5.051, 19.0], ["Ni", 5.513, 5.042, 21.008], ["Ni", 1.661, 6.418, 21.018], ["Ni", 6.481, 7.807, 21.013], ["Ni", 2.631, 9.17, 21.006], ["Ni", 7.437, 10.559, 21.007], ["Ni", 3.587, 11.922, 21.01], ["Ni", 8.408, 0.913, 21.02], ["Ni", 4.554, 2.292, 21.008], ["Ni", 0.697, 3.667, 21.005], ["Al", 4.07, 7.105, 21.009], ["Al", 0.215, 8.492, 21.008], ["Al", 5.034, 9.865, 21.008], ["Al", 1.178, 11.235, 21.007], ["Al", 5.998, 0.229, 21.009], ["Al", 2.142, 1.596, 21.013], ["Al", 6.962, 2.98, 21.005], ["Al", 3.106, 4.353, 21.006], ["Al", 7.927, 5.736, 21.013]]}, "run_times": ["r²SCAN relaxation of a bulk crystal, in our DFT code, 2 runs (1 to 2 atoms): 4 to 6 s each on 8 vCPUs (AMD EPYC).", "r²SCAN relaxation of the bulk crystals on their common plane lattice, in our DFT code (2 atoms): 83 s on 8 vCPUs (AMD EPYC).", "search for the stack's forms with the learned potentials PET-MAD-XS and PET-MAD, 2 runs (190 atoms): 885 to 1,045 s each on 16 vCPUs (AMD EPYC).", "r²SCAN relaxation of the stack, in our DFT code, 7 runs (188 to 190 atoms): 19 to 28 s each on one H200.", "r²SCAN single point of a strained bulk crystal, in our DFT code, 2 runs (1 to 2 atoms): 56 to 98 s each on 8 vCPUs (AMD EPYC).", "r²SCAN single point, in our DFT code (190 atoms): 1,464 s on 32 vCPUs (AMD EPYC).", "r²SCAN relaxation of one of the parted halves, in our DFT code, 2 runs (90 to 100 atoms): 12 to 13 s each on one H200.", "r²SCAN single point, in our DFT code, 2 runs (90 to 100 atoms): 34 to 41 s each on one H200.", "PBEsol relaxation of a bulk crystal, in our DFT code, 2 runs (1 to 2 atoms): 4 to 8 s each on 8 vCPUs (AMD EPYC).", "PBEsol single point, in our DFT code, 3 runs (90 to 190 atoms): 20 to 39 s each on one H200.", "RPBE relaxation of a bulk crystal, in our DFT code, 2 runs (1 to 2 atoms): 7 to 11 s each on 8 vCPUs (AMD EPYC).", "RPBE single point, in our DFT code, 3 runs (90 to 190 atoms): 19 to 40 s each on one H200.", "r²SCAN transmission in our DFT code (380 atoms): 214 s on one H200.", "PBEsol transmission in our DFT code (380 atoms): 151 s on one H200.", "LAK transmission in our DFT code (380 atoms): 346 s on one H200."]}